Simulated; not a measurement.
{"material": "amorphous SiO₂/largely crystalline HfO₂ with an oxide layer of 75% Mg and 25% Y", "family": "dipole layers between amorphous silica and largely crystalline hafnia", "design": {"dopant": "Mg", "codopant": "Y", "share": 25}, "added_cations_1e14_per_cm2": {"Mg": 5.44, "Y": 1.81}, "method": "Learned potentials made this structure. NEP89 quenched the two films, and PET-MAD relaxed them, and then, with every mass set to 25 u, melted the middle of the stack at 5000 K, held it at 3200 K for 4.5 ps, cooled it to 1400 K in 9 ps and then to 100 K, and relaxed it. r²SCAN at 500 eV (PAW, Γ point, dipole correction) then relaxed it for up to 12 steps, towards 0.12 eV/Å. Atoms tagged 0 stayed where the potentials put them, and those tagged 2 moved as one body. The undoped stacks' and crystalline oxides' values were calculated beforehand in the DFT code, with the same PAW files. A threshold shift is the vacuum step of a blank, which is the same stack with a layer of HfO₂, less this stack's.", "check_against_measurements": "This method missed its check: for six elements, differences between mean shifts were 0.32 V off, where 0.25 was allowed and predicting no change gives 0.44. That supports a large change's direction, and not its size. The other quantities are unchecked. Measured with Y alone, in other stacks: −0.14 V for 0.1 nm of its oxide, and −0.22 V for 0.7 nm (Zheng et al., IEEE Transactions on Electron Devices, 2022).", "limits": "There is no silicon channel, gate metal or fixed charge, and the layer was put at the interface by hand. The potentials have no explicit long-range electrostatics. PET-MAD's energies favour large dipoles more than r²SCAN's do, so it probably exaggerates differences between layers. The slab's free faces can set its gap. The melt's height is fixed by an assumed volume for each oxide, which the added thickness mostly repeats.", "note": "This is one small glass. Its step scatters from glass to glass by 0.6 to 1.2 V, depending on the layer, so only the mean of many is a prediction. A state's shares are as the DFT code divides it among the atoms, and another division would give other shares.", "zero_of_the_shifts": "The blank only adds HfO₂ to HfO₂, which should shift nothing, yet its vacuum step lies 0.26 ± 0.05 V from that of the stack with no layer, for an unknown cause. So the zero of these shifts is unsure by about that much, and those from the blank were mostly more negative than the measured ones.", "threshold_shift_of_all_cells_V": {"mean": -0.3, "standard_error": 0.068, "cells": 128, "mean_from_the_stack_with_no_layer": -0.035}, "r2SCAN": {"vacuum_step_hafnia_less_silica_eV": -1.916, "slab_gap_eV": 3.591, "highest_filled_state_shares": {"Si": 0.04, "O": 0.94, "Hf": 0.0, "Mg": 0.02, "Y": 0.0}, "lowest_empty_state_shares": {"Si": 0.0, "O": 0.4, "Hf": 0.6, "Mg": 0.0, "Y": 0.0}, "threshold_shift_V": 0.523, "largest_force_left_eV_per_angstrom": 0.101, "dopants": {"Mg": {"effective_coordination_number": 4.5, "oxygen_bond_angstrom": 2.045, "share_of_its_oxygens_on_Si": 0.52, "share_of_its_oxygens_on_Hf": 0.65}, "Y": {"effective_coordination_number": 5.5, "oxygen_bond_angstrom": 2.262, "share_of_its_oxygens_on_Si": 0.25, "share_of_its_oxygens_on_Hf": 0.75}}, "Si_O_Si_bridges": 42, "oxygens_on_one_Si": 12, "O_O_bonds": 0}, "structure_from_the_learned_potentials": {"cell_angstrom": [10.5, 10.5, 28.0], "elements": "Si O O O O O O O O O Si Si O Si O O O O O Si O O Si Si Si O O Si O O O O O Si Si Si Si O O O Si O Si O O Si O Si O O O O O O O Si Si O O Si O Si Si O O Si O O O O O Si Hf Hf O Hf Hf O O O Hf O Hf O O O O O O O O O O O Hf Hf O O O O O O O O O O O Hf O O O Hf O Hf Hf O Hf O O Hf O Hf Hf O O Hf O O Hf O O Hf Hf O Hf O O O Hf O Hf O O Hf O O Mg O Mg Y O O Mg Mg O Mg Y O O O Mg", "tags": "01001000000011111010000110011010001111010101011010101011001001100001111011121212221222222221112211222112122112121211121212221112211121211112122111111111111111111", "positions_angstrom": [[1.001, 0.464, 6.291], [1.184, 9.236, 9.82], [0.733, 9.462, 5.665], [10.414, 1.648, 5.95], [3.692, 6.876, 13.552], [9.079, 9.995, 8.629], [3.467, 5.588, 7.504], [7.79, 6.24, 5.303], [2.524, 7.428, 5.678], [0.857, 7.606, 7.616], [3.625, 1.691, 6.755], [9.263, 5.832, 5.886], [7.338, 0.731, 12.128], [2.602, 9.433, 10.622], [6.277, 3.096, 12.133], [9.622, 4.845, 11.986], [8.125, 6.658, 11.645], [1.061, 4.887, 7.853], [5.292, 6.428, 15.71], [0.24, 6.236, 8.246], [2.949, 3.075, 7.242], [9.174, 3.035, 7.983], [0.988, 7.881, 6.014], [9.064, 5.69, 10.717], [2.495, 4.058, 11.231], [4.939, 6.402, 5.355], [7.831, 2.153, 5.925], [1.015, 1.274, 11.682], [10.32, 6.308, 9.831], [4.55, 7.909, 7.436], [4.917, 1.626, 10.355], [6.599, 3.22, 7.983], [0.977, 0.293, 7.897], [2.572, 4.368, 8.116], [7.658, 2.283, 11.804], [0.12, 10.328, 9.183], [2.436, 6.948, 12.493], [7.557, 9.163, 10.552], [10.41, 6.859, 5.294], [8.648, 9.326, 13.124], [3.802, 6.824, 6.47], [7.956, 2.367, 10.227], [9.294, 2.764, 6.359], [8.122, 4.821, 9.691], [5.089, 1.95, 6.087], [7.417, 9.604, 12.129], [2.763, 4.131, 9.666], [7.906, 3.385, 8.96], [1.343, 2.939, 11.571], [3.947, 0.714, 7.989], [4.678, 1.414, 13.129], [9.305, 6.053, 7.51], [0.036, 0.932, 10.404], [6.349, 5.993, 7.465], [2.114, 5.482, 11.868], [4.861, 2.3, 11.814], [7.565, 9.588, 8.959], [6.233, 4.165, 5.528], [2.877, 8.03, 11.374], [6.339, 5.727, 5.859], [6.504, 0.295, 8.733], [4.909, 0.434, 9.244], [4.892, 5.93, 14.181], [2.498, 0.951, 5.844], [7.126, 8.416, 7.94], [6.422, 2.822, 6.396], [9.533, 4.225, 5.634], [1.224, 7.558, 13.332], [5.643, 7.13, 9.714], [2.304, 0.276, 11.559], [4.057, 9.724, 9.941], [5.906, 7.376, 8.171], [1.738, 2.947, 18.464], [8.884, 3.239, 18.558], [3.35, 9.667, 15.019], [8.861, 6.895, 22.278], [5.334, 7.964, 18.589], [1.857, 8.15, 20.693], [5.063, 1.033, 18.171], [1.86, 0.175, 20.888], [3.61, 9.562, 21.177], [5.359, 8.15, 20.695], [5.499, 2.904, 18.572], [0.113, 5.746, 22.701], [3.609, 2.939, 22.648], [8.86, 5.423, 20.892], [0.11, 8.185, 22.65], [5.358, 2.899, 20.692], [7.106, 2.938, 22.647], [7.109, 8.188, 22.653], [3.611, 0.499, 22.702], [0.092, 9.254, 19.06], [1.79, 4.22, 16.897], [4.249, 4.474, 14.532], [3.61, 4.31, 21.177], [0.11, 9.56, 21.18], [0.172, 4.194, 19.114], [7.078, 4.139, 19.125], [0.11, 2.937, 22.646], [7.109, 0.498, 22.706], [1.86, 2.9, 20.692], [8.656, 9.297, 17.102], [7.948, 0.416, 15.333], [3.61, 5.748, 22.704], [3.625, 3.726, 18.957], [8.859, 8.15, 20.695], [5.362, 0.174, 20.888], [1.776, 8.448, 15.043], [5.443, 9.098, 16.992], [5.359, 5.424, 20.888], [3.656, 6.728, 18.247], [7.109, 9.561, 21.182], [1.992, 9.146, 17.105], [1.861, 6.895, 22.275], [6.908, 0.162, 17.032], [7.062, 9.309, 19.082], [7.036, 5.502, 16.498], [8.859, 0.174, 20.892], [5.559, 4.01, 16.864], [5.36, 1.646, 22.275], [5.304, 0.834, 15.706], [8.86, 1.646, 22.277], [5.359, 6.896, 22.278], [7.108, 5.749, 22.702], [3.634, 9.244, 19.003], [3.768, 10.43, 17.008], [2.309, 1.279, 17.451], [0.11, 0.498, 22.702], [1.861, 1.647, 22.275], [7.101, 6.863, 18.084], [0.127, 9.488, 15.237], [1.912, 7.789, 18.526], [7.108, 4.311, 21.177], [10.35, 1.958, 18.017], [0.111, 4.311, 21.176], [7.291, 4.369, 14.798], [7.482, 1.878, 17.921], [8.878, 4.67, 17.107], [8.806, 8.029, 18.598], [1.862, 5.425, 20.885], [8.311, 5.616, 13.585], [3.606, 8.189, 22.647], [8.859, 2.9, 20.693], [0.256, 5.395, 16.416], [0.348, 1.322, 13.129], [10.494, 6.896, 17.992], [8.73, 8.852, 15.066], [3.843, 3.534, 11.874], [6.192, 7.234, 11.498], [0.198, 0.001, 17.228], [10.163, 4.872, 14.574], [8.654, 2.641, 12.995], [9.067, 0.737, 13.73], [10.435, 3.464, 13.103], [1.826, 6.714, 16.11], [4.915, 10.169, 13.96], [5.674, 2.832, 14.733], [8.264, 6.844, 15.191], [6.15, 6.049, 13.156], [6.012, 9.009, 12.669], [3.618, 5.33, 16.658]]}, "structure_after_r2SCAN": {"cell_angstrom": [10.5, 10.5, 28.0], "elements": "Si O O O O O O O O O Si Si O Si O O O O O Si O O Si Si Si O O Si O O O O O Si Si Si Si O O O Si O Si O O Si O Si O O O O O O O Si Si O O Si O Si Si O O Si O O O O O Si Hf Hf O Hf Hf O O O Hf O Hf O O O O O O O O O O O Hf Hf O O O O O O O O O O O Hf O O O Hf O Hf Hf O Hf O O Hf O Hf Hf O O Hf O O Hf O O Hf Hf O Hf O O O Hf O Hf O O Hf O O Mg O Mg Y O O Mg Mg O Mg Y O O O Mg", "tags": "01001000000011111010000110011010001111010101011010101011001001100001111011121212221222222221112211222112122112121211121212221112211121211112122111111111111111111", "positions_angstrom": [[1.001, 0.464, 6.291], [1.215, 9.161, 9.754], [0.733, 9.462, 5.665], [10.414, 1.648, 5.95], [3.68, 6.764, 13.48], [9.079, 9.995, 8.629], [3.467, 5.588, 7.504], [7.79, 6.24, 5.303], [2.524, 7.428, 5.678], [0.857, 7.606, 7.616], [3.625, 1.691, 6.755], [9.263, 5.832, 5.886], [7.24, 0.613, 12.037], [2.645, 9.314, 10.539], [6.333, 2.983, 12.142], [9.623, 4.677, 11.868], [8.166, 6.578, 11.65], [1.061, 4.887, 7.853], [5.359, 6.236, 15.61], [0.24, 6.236, 8.246], [2.949, 3.075, 7.242], [9.174, 3.035, 7.983], [0.988, 7.881, 6.014], [9.084, 5.636, 10.678], [2.561, 3.96, 11.192], [4.939, 6.402, 5.355], [7.831, 2.153, 5.925], [1.113, 1.136, 11.674], [10.33, 6.299, 9.829], [4.55, 7.909, 7.436], [4.896, 1.629, 10.29], [6.599, 3.22, 7.983], [0.977, 0.293, 7.897], [2.572, 4.368, 8.116], [7.687, 2.139, 11.761], [0.134, 10.274, 9.169], [2.45, 6.83, 12.369], [7.579, 9.073, 10.503], [10.41, 6.859, 5.294], [8.739, 9.254, 12.98], [3.802, 6.824, 6.47], [7.972, 2.331, 10.196], [9.294, 2.764, 6.359], [8.094, 4.827, 9.662], [5.089, 1.95, 6.087], [7.45, 9.501, 12.069], [2.821, 4.07, 9.639], [7.906, 3.385, 8.96], [1.47, 2.786, 11.516], [3.947, 0.714, 7.989], [4.617, 1.334, 13.021], [9.305, 6.053, 7.51], [0.075, 0.828, 10.436], [6.349, 5.993, 7.465], [2.092, 5.354, 11.818], [4.893, 2.262, 11.756], [7.565, 9.588, 8.959], [6.233, 4.165, 5.528], [2.926, 7.88, 11.238], [6.339, 5.727, 5.859], [6.504, 0.295, 8.733], [4.915, 0.408, 9.218], [4.886, 5.791, 14.09], [2.498, 0.951, 5.844], [7.126, 8.416, 7.94], [6.422, 2.822, 6.396], [9.533, 4.225, 5.634], [1.211, 7.438, 13.159], [5.639, 7.105, 9.705], [2.361, 0.104, 11.542], [4.107, 9.666, 9.902], [5.906, 7.376, 8.171], [1.803, 2.668, 18.242], [8.943, 2.959, 18.338], [3.384, 9.486, 14.83], [8.925, 6.576, 22.05], [5.383, 7.692, 18.356], [1.921, 7.83, 20.466], [5.12, 0.753, 17.984], [1.924, -0.145, 20.661], [3.674, 9.242, 20.95], [5.423, 7.83, 20.468], [5.559, 2.618, 18.372], [0.177, 5.426, 22.474], [3.673, 2.619, 22.421], [8.924, 5.103, 20.664], [0.174, 7.866, 22.423], [5.422, 2.579, 20.465], [7.17, 2.618, 22.42], [7.173, 7.868, 22.426], [3.675, 0.179, 22.474], [0.151, 8.966, 18.847], [1.853, 3.935, 16.68], [4.204, 4.354, 14.459], [3.674, 3.991, 20.95], [0.174, 9.24, 20.952], [0.236, 3.916, 18.887], [7.135, 3.874, 18.896], [0.174, 2.617, 22.419], [7.173, 0.178, 22.479], [1.924, 2.58, 20.465], [8.72, 9.014, 16.902], [8.071, 0.212, 15.219], [3.674, 5.428, 22.477], [3.683, 3.451, 18.749], [8.923, 7.83, 20.468], [5.426, -0.146, 20.66], [1.848, 8.231, 14.882], [5.5, 8.847, 16.776], [5.423, 5.105, 20.661], [3.709, 6.454, 18.05], [7.173, 9.241, 20.954], [2.054, 8.897, 16.916], [1.925, 6.575, 22.048], [6.968, -0.098, 16.841], [7.119, 9.034, 18.866], [7.079, 5.235, 16.366], [8.923, -0.146, 20.665], [5.582, 3.756, 16.688], [5.424, 1.326, 22.048], [5.386, 0.616, 15.52], [8.924, 1.326, 22.05], [5.423, 6.576, 22.05], [7.172, 5.429, 22.474], [3.697, 8.961, 18.787], [3.828, 10.179, 16.814], [2.362, 1.012, 17.248], [0.174, 0.178, 22.475], [1.925, 1.327, 22.048], [7.155, 6.592, 17.928], [0.2, 9.267, 15.05], [1.966, 7.506, 18.294], [7.172, 3.991, 20.95], [10.408, 1.707, 17.766], [0.175, 3.991, 20.949], [7.301, 4.135, 14.656], [7.517, 1.617, 17.74], [8.931, 4.4, 16.913], [8.859, 7.748, 18.384], [1.926, 5.105, 20.658], [8.32, 5.405, 13.476], [3.67, 7.869, 22.42], [8.923, 2.58, 20.466], [0.316, 5.13, 16.269], [0.494, 1.221, 13.138], [10.53, 6.614, 17.809], [8.799, 8.628, 14.877], [3.95, 3.555, 11.831], [6.214, 7.11, 11.471], [0.245, -0.26, 17.028], [10.198, 4.687, 14.433], [8.752, 2.426, 12.901], [9.219, 0.58, 13.678], [10.504, 3.322, 12.985], [1.856, 6.487, 15.973], [4.923, 10.051, 13.777], [5.641, 2.668, 14.619], [8.292, 6.618, 15.069], [6.129, 5.865, 13.054], [6.087, 8.847, 12.645], [3.653, 5.05, 16.472]]}, "run_times": ["melt and quench of 2 cells with the learned potential PET-MAD, 64 runs (161 atoms): 2,203 to 5,291 s each on 4 vCPUs (AMD EPYC, Intel Xeon).", "r²SCAN relaxation, 128 runs (161 atoms): 107 to 1,640 s each on 16 vCPUs (AMD EPYC, Intel Xeon).", "HSE06 single point, 4 runs (161 atoms): 355 to 599 s each on 16 vCPUs (AMD EPYC)."]}